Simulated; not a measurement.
{"formula": "Rb2Ag2MgCl6", "space_group": "R-3m", "property": "effective masses", "method": {"name": "r²SCAN+rVV10 without spin–orbit coupling or phonons, as the bare bands' conductivity masses, averaged over each edge's carriers at 300 K", "program": "The DFT code and BoltzTraP2 26.3.1", "known_error": "In our tests against HSE06 with spin–orbit coupling, r²SCAN's mean masses were 8% off for the electrons of 12 semiconductors and 13% off for the holes of nine, which were mostly too light."}, "notes": ["A carrier's mass is the harmonic mean over directions.", "The distance to the next band is the least at one k-point, among the states within 0.1 eV of the edge.", "Spin–orbit coupling splits a degenerate valence top, and can make the holes' density-of-states mass lighter.", "Values are capped at 50 mₑ. A heavier mass is only rough, and the interpolation's noise can make it far too light.", "The remaining notes are on the crystal's structure and ground state.", "r²SCAN+rVV10 puts Cu's and Ag's filled d levels too high, so such a compound's gap is typically 1 to 2 eV too narrow, and can close."], "structure": {"cell": {"a": 7.616, "c": 18.362}, "sites": [["Rb", "6c", 0, 0, 0.2312], ["Ag", "6c", 0, 0, 0.4224], ["Mg", "3a", 0, 0, 0], ["Cl", "18h", 0.1479, 0.8521, 0.084]], "relaxed_in": "r²SCAN+rVV10", "starting_structure": "a calculated one from the Alexandria database"}, "values": {"electron_mass_mₑ": 0.39, "electron_masses_by_direction_mₑ": {"in the ab plane": 0.33, "along c": 0.63}, "electron_density_of_states_mass_mₑ": 0.4, "effective_density_of_conduction_states_at_300_K_per_cm3": 6.3e+18, "conduction_bottom_at": "Γ", "distance_to_the_next_conduction_band_eV": 1.22, "hole_mass_mₑ": 2.7, "hole_masses_by_direction_mₑ": {"in the ab plane": 1.8, "along c": "over 50"}, "hole_density_of_states_mass_mₑ": 9.7, "effective_density_of_valence_states_at_300_K_per_cm3": 7.5e+20, "valence_top_at": "Γ", "distance_to_the_next_valence_band_eV": 0.0}, "ground_state": {"method": "r²SCAN+rVV10", "program": "dft", "energy_above_hull_meV_per_atom": 95, "magnetic_order": "none"}, "notes_on_the_results": {"notes": ["Holes, whose edge lies at Γ: 1.84 mₑ in the ab plane and 110 along c, with a harmonic mean of 2.73. Their density-of-states mass, with all bands and valleys, is 9.67 mₑ. Two bands meet at the edge, to within 5 meV."]}, "run_times": {"this_property": ["r²SCAN+rVV10 single point with band energies, 2 runs (11 atoms, 3×3×3 k-mesh): 5 s (bands at 1 k-point) and 11 s (bands at 32 k-points) on 4 vCPUs (Intel Xeon).", "r²SCAN+rVV10 single point with band energies, 5 runs (11 atoms, 3×3×3 k-mesh): from 7 s (bands at 189 k-points) to 25 s (bands at 256 k-points) on 16 vCPUs (Intel Xeon), summing to 59 s.", "BoltzTraP2, band interpolation and Boltzmann transport (11 atoms, 5 bands, 583 irreducible k-points): 12 s on 4 vCPUs (Intel Xeon).", "Together these used 18 vCPU-minutes."]}}